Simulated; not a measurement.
{"formula": "Ga2TiO5", "space_group": "P2_1", "property": "Pockels effect", "method": {"name": "r²SCAN perturbation theory for χ⁽²⁾, the Raman tensors, the Born charges and the vibrations at Γ, in a clamped cell at 0 K and at low optical frequency", "program": "The DFT code, with our own scripts for combining those by Veithen, Gonze and Ghosez's formula", "known_error": "In our tests on ten bulk crystals with gaps over 1.5 eV in r²SCAN, a main entry was typically 16% from the measured one and 0.6 to 1.3 times it, but three or four times off against films of AlN and GaN, and other entries were rougher."}, "notes": ["r is in Voigt's notation, with x along a, y along b and z normal to both. Symmetry gives the entries that aren't listed, and all change sign in the inverted crystal.", "Each largest value is over all polarisations of the light and directions of the field. The field's sense, which isn't given, is the one that makes r positive, and its parts' signs follow that.", "A field E changes the refractive index n by −n³rE/2.", "The electrons' and the ions' parts are given for the six largest entries only.", "The remaining notes are on the crystal's structure and ground state.", "In a wide-gap oxide of Ti, V, Nb, Ta, Mo or W, the gap in r²SCAN is typically 0 to 15% below the measured edge of absorption, by our tests."], "values": {"largest_r_pm_per_V": 1.46, "largest_n3r_pm_per_V": 13.1, "largest_n3r_over_the_permittivity_along_the_field_pm_per_V": 0.84, "of_the_largest_r": {"light_polarised": "at θ = 64° from z and φ = 63° from x", "field": "at θ = 64° from z and φ = 73° from x", "electrons_part_pm_per_V": 0.26, "ions_part_pm_per_V": 1.2, "clamped_permittivity_along_the_field": 24.5, "vibrations_that_give_most": [{"frequency_cm-1": 76, "part_pm_per_V": 0.81, "kinetic_energy": "55% on Ga and 40% on O"}, {"frequency_cm-1": 220, "part_pm_per_V": 0.45, "kinetic_energy": "48% on O, 37% on Ga and 14% on Ti"}]}, "of_the_largest_n3r_over_the_permittivity": {"light_polarised": "at θ = 55° from z and φ = 114° from x", "field": "at θ = 35° from z and φ = 170° from x", "refractive_index": 2.073, "r_pm_per_V": 1.24, "electrons_part_pm_per_V": 0.31, "ions_part_pm_per_V": 0.93, "clamped_permittivity_along_the_field": 13.1, "vibrations_that_give_most": [{"frequency_cm-1": 275, "part_pm_per_V": 0.4, "kinetic_energy": "76% on O and 21% on Ga"}, {"frequency_cm-1": 111, "part_pm_per_V": 0.25, "kinetic_energy": "61% on Ga and 31% on O"}]}, "r_pm_per_V": {"r22": -1.35, "r43": -1.03, "r52": -0.97, "r61": -0.94, "r41": 0.31, "r12": -0.2, "r63": 0.15, "r32": -0.05}, "electrons_parts_pm_per_V": {"r22": -0.14, "r43": -0.27, "r52": 0.04, "r61": -0.25, "r41": 0.04, "r12": -0.25}, "ions_parts_pm_per_V": {"r22": -1.21, "r43": -0.76, "r52": -1.01, "r61": -0.69, "r41": 0.27, "r12": 0.05}, "refractive_indices_for_light_polarised": {"at θ = 22° from z and φ = 180° from x": 2.065, "along b": 2.08, "at θ = 68° from z and φ = 0° from x": 2.088}}, "structure": {"cell": {"a": 5.217, "b": 9.892, "c": 7.319, "beta": 110.52}, "sites": [["Ga", "2a", 0.1212, 0, 0.4047], ["Ga", "2a", 0.223, 0.3113, 0.9298], ["Ga", "2a", 0.223, 0.6852, 0.9313], ["Ga", "2a", 0.2285, 0.6831, 0.4321], ["Ti", "2a", 0.1407, 0.9992, 0.9091], ["Ti", "2a", 0.2408, 0.3109, 0.4349], ["O", "2a", 0.0151, 0.4988, 0.3729], ["O", "2a", 0.0124, 0.5014, 0.8841], ["O", "2a", 0.1115, 0.683, 0.1555], ["O", "2a", 0.1316, 0.3336, 0.6558], ["O", "2a", 0.1237, 0.3224, 0.1577], ["O", "2a", 0.1131, 0.6744, 0.6511], ["O", "2a", 0.3988, 0.1346, 0.4788], ["O", "2a", 0.4067, 0.1308, 0.9737], ["O", "2a", 0.4027, 0.8662, 0.972], ["O", "2a", 0.4024, 0.865, 0.4802]], "relaxed_in": "r²SCAN", "starting_structure": "a calculated one from the Materials Project"}, "ground_state": {"method": "r²SCAN", "program": "dft", "energy_above_hull_meV_per_atom": 40, "magnetic_order": "none"}, "notes_on_the_results": {"notes": ["The electrons' response keeps r²SCAN's own gap, which is about 3.6 eV on its k-mesh, though a mesh can miss the band edges. The cell is clamped, as above its acoustic resonances, so the part that a piezoelectric strain adds is left out.", "The product n³r is largest for about the same light and field as r."]}, "run_times": {"this_property": ["r²SCAN DFPT Raman tensors and χ⁽²⁾ with their ground state (32 atoms, 18 k-points, 24-point k-mesh for the density and further k-points of its own for the field's response): 7.1 min on 16 vCPUs (Intel Xeon).", "r²SCAN DFPT Γ-point phonons, permittivity and Born charges with their ground state (32 atoms, 36 k-points, further k-points of its own for the field's response): 4.3 min on 16 vCPUs (Intel Xeon).", "Together these used 3.1 vCPU-hours."]}}